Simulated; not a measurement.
{"formula": "C24H20BrNO3", "space_group": "P1", "property": "relaxed structure and formation energy", "method": {"name": "r²SCAN+rVV10", "program": "dft", "known_error": "On molecular and organic crystals with hydrogen in our tests, none with a Hubbard U, it put 14 formation energies 0.1 eV per atom below their measured enthalpies, and made volumes 5% too small, on average. Its competing phases and elements may have used any of our builds. Put on one zero, their energies agreed within 0.13 meV per atom in nine of ten, but about one magnetic run in fifty ended in another state."}, "notes": ["The hull is built from a list of measured and predicted phases of these elements, in the same method. Most of those were relaxed by a learned potential and then loosely by DFT, which in a few left the potential's cell as it was.", "The formation energy leaves out zero-point energy, which matters with so much hydrogen.", "The cohesive energy is relative to free atoms, and not to free molecules.", "An organic compound can lie far above the hull and still keep, since its bonds change only over high barriers.", "The groups are judged by their atoms' distances, and leave out bonds to metals.", "A label such as C1 counts that element's sites, in the structure's order.", "The formation energy is relative to graphite, H₂ molecules, O₂ molecules, N₂ molecules and solid Br₂.", "Our list of phases has no other structure of this formula, so none was compared.", "In a crystal of molecules, the gap in r²SCAN+rVV10 was typically 35 to 45% narrower than by G₀W₀ in our tests."], "structure": {"cell": {"a": 7.134, "b": 8.184, "c": 9.341, "alpha": 72.45, "beta": 79.48, "gamma": 71.26}, "sites": [["C", "1a", 0, 0, 0], ["C", "1a", 0.0046, 0.2558, 0.3707], ["C", "1a", 0.0647, 0.4957, 0.6695], ["C", "1a", 0.1068, 0.8536, 0.2514], ["C", "1a", 0.1002, 0.5241, 0.9164], ["C", "1a", 0.1347, 0.9585, 0.1045], ["C", "1a", 0.1572, 0.7719, 0.5241], ["C", "1a", 0.1961, 0.472, 0.7863], ["C", "1a", 0.2091, 0.5087, 0.0309], ["C", "1a", 0.2544, 0.8061, 0.3635], ["C", "1a", 0.3883, 0.0295, 0.6749], ["C", "1a", 0.4014, 0.3977, 0.7732], ["C", "1a", 0.414, 0.4364, 0.0146], ["C", "1a", 0.4646, 0.8489, 0.7445], ["C", "1a", 0.471, 0.1019, 0.5327], ["C", "1a", 0.5117, 0.377, 0.8892], ["C", "1a", 0.6206, 0.7419, 0.6714], ["C", "1a", 0.6275, -0.0054, 0.4596], ["C", "1a", 0.7031, 0.8128, 0.5274], ["C", "1a", 0.805, 0.8309, 0.1857], ["C", "1a", 0.8358, 0.9331, 0.0402], ["C", "1a", 0.8463, 0.5244, 0.4391], ["C", "1a", 0.8841, 0.6935, 0.454], ["C", "1a", 0.9378, 0.793, 0.2924], ["H", "1a", 0.0203, 0.0863, 0.8883], ["H", "1a", 0.0517, 0.8947, 0.5462], ["H", "1a", 0.1574, 0.1728, 0.3637], ["H", "1a", 0.1366, 0.5545, 0.1297], ["H", "1a", 0.2634, 1.01, 0.0733], ["H", "1a", 0.2684, 0.7223, 0.604], ["H", "1a", 0.2653, 0.1138, 0.7301], ["H", "1a", 0.3269, 0.9112, 0.3424], ["H", "1a", 0.3724, 0.6851, 0.3518], ["H", "1a", 0.4007, 0.7903, 0.8553], ["H", "1a", 0.4146, 0.2429, 0.4773], ["H", "1a", 0.4781, 0.3606, 0.6714], ["H", "1a", 0.672, 0.3226, 0.8782], ["H", "1a", 0.6775, 0.6016, 0.7254], ["H", "1a", 0.689, 0.0547, 0.3488], ["H", "1a", 0.6749, 0.7819, 0.2183], ["H", "1a", 0.7309, 0.9624, 0.9588], ["H", "1a", 0.9166, 0.1938, 0.4672], ["H", "1a", 0.9381, 0.2802, 0.2672], ["H", "1a", 0.9398, 0.5805, 0.9271], ["O", "1a", 0.0163, 0.4199, 0.389], ["O", "1a", 0.685, 0.5004, 0.451], ["O", "1a", 0.9641, 0.3911, 0.6912], ["N", "1a", 0.0506, 0.6392, 0.5482], ["Br", "1a", 0.5634, 0.4318, 0.1654]], "relaxed_in": "r²SCAN+rVV10", "before_relaxation": {"source": "a measured one from the Crystallography Open Database", "space_group": "P1", "cell": {"a": 7.354, "b": 8.433, "c": 9.291, "alpha": 71.88, "beta": 79.8, "gamma": 69.63}, "sites": [["C", "1a", 0, 0, 0], ["C", "1a", 0.0045, 0.268, 0.3917], ["C", "1a", 0.0647, 0.5069, 0.6825], ["C", "1a", 0.1011, 0.8585, 0.2574], ["C", "1a", 0.1139, 0.5261, 0.9311], ["C", "1a", 0.1287, 0.9579, 0.1099], ["C", "1a", 0.1449, 0.7811, 0.5335], ["C", "1a", 0.1982, 0.4827, 0.7978], ["C", "1a", 0.2259, 0.5115, 0.0428], ["C", "1a", 0.2428, 0.8114, 0.3739], ["C", "1a", 0.3923, 0.0414, 0.6747], ["C", "1a", 0.4003, 0.411, 0.7776], ["C", "1a", 0.4264, 0.4465, 0.019], ["C", "1a", 0.4646, 0.8637, 0.7445], ["C", "1a", 0.4771, 0.1116, 0.5358], ["C", "1a", 0.5158, 0.3896, 0.8903], ["C", "1a", 0.6185, 0.7552, 0.6734], ["C", "1a", 0.6316, 0.004, 0.4633], ["C", "1a", 0.7048, 0.8243, 0.5306], ["C", "1a", 0.8088, 0.8378, 0.1872], ["C", "1a", 0.8387, 0.938, 0.0403], ["C", "1a", 0.8478, 0.5389, 0.4479], ["C", "1a", 0.8823, 0.7047, 0.4611], ["C", "1a", 0.9364, 0.7995, 0.2976], ["H", "1a", 0.021, 0.0692, 0.9], ["H", "1a", 0.0486, 0.8925, 0.5474], ["H", "1a", 0.1363, 0.1849, 0.3891], ["H", "1a", 0.1669, 0.545, 0.1329], ["H", "1a", 0.2387, 0.9985, 0.0829], ["H", "1a", 0.2432, 0.7401, 0.6084], ["H", "1a", 0.2852, 0.1146, 0.7221], ["H", "1a", 0.2996, 0.9075, 0.3542], ["H", "1a", 0.3501, 0.7036, 0.3649], ["H", "1a", 0.409, 0.8152, 0.8415], ["H", "1a", 0.4301, 0.2342, 0.4888], ["H", "1a", 0.4585, 0.3772, 0.6875], ["H", "1a", 0.6528, 0.3372, 0.8798], ["H", "1a", 0.6658, 0.6331, 0.722], ["H", "1a", 0.6873, 0.0542, 0.367], ["H", "1a", 0.7005, 0.7949, 0.2131], ["H", "1a", 0.7499, 0.9645, 0.9669], ["H", "1a", 0.9267, 0.2197, 0.4805], ["H", "1a", 0.9442, 0.2877, 0.2991], ["H", "1a", 0.9761, 0.567, 0.9466], ["O", "1a", 0.0138, 0.4321, 0.4013], ["O", "1a", 0.6908, 0.5192, 0.4616], ["O", "1a", 0.9662, 0.4079, 0.7067], ["N", "1a", 0.0468, 0.6482, 0.5582], ["Br", "1a", 0.5813, 0.4421, 0.1639]]}}, "values": {"formation_energy_eV_per_atom": -0.112, "energy_above_hull_meV_per_atom": 223, "cohesive_energy_eV_per_atom": 5.14, "band_gap_eV": 4.24, "gap_is_direct": false, "least_direct_gap_eV": 4.27, "density_g_per_cm3": 1.53, "volume_Å3_per_atom": 10.0, "magnetic_order": "none", "covalent_groups_of_non_metals_per_formula_unit": {"C24H20BrNO3": 1}, "dimensions_of_bonding": 0, "is_polar": true, "nearest_neighbours_Å": {"C–H": 1.08, "C–O": 1.21, "C–N": 1.36, "C–C": 1.39, "C–Br": 1.9}, "neighbours": {"C1, C5, C6, C9, C11, C12, C14, C15, C16, C17, C18, C20 and C21": "1 H at 1.08 to 1.09 Å and 2 C at 1.39 to 1.40 Å (C–C–C 119 to 121°)", "C2": "3 H at 1.09 Å and 1 O at 1.43 Å", "C3": "1 O at 1.24 Å, 1 N at 1.36 Å and 1 C at 1.50 Å", "C4, C8, C19 and C24": "3 C at 1.39 to 1.54 Å", "C7": "2 H at 1.09 and 1.10 Å (108° apart), 1 N at 1.46 Å and 1 C at 1.52 Å (N–C–C 109°)", "C10": "2 H at 1.09 Å (106° apart) and 2 C at 1.50 and 1.52 Å (C–C–C 111°)", "C13": "2 C at 1.39 Å (122° apart) and 1 Br at 1.90 Å", "C22": "2 O at 1.21 and 1.34 Å (125° apart) and 1 C at 1.54 Å", "C23": "1 N at 1.48 Å and 3 C (1 at 1.53 and 2 at 1.54 Å)", "H1, H2, H3, H4, H5, H6, H7, H8, H9, H10, H11, H12, H13, H14, H15, H16, H17, H18, H19 and H20": "1 C at 1.08 to 1.10 Å", "O1": "2 C at 1.34 and 1.43 Å (116° apart)", "O2 and O3": "1 C at 1.21 to 1.24 Å", "N": "3 C (1 at 1.36, 1 at 1.46 and 1 at 1.48 Å)", "Br": "1 C at 1.90 Å"}, "lowest_mixture_of_other_formulas": [{"formula": "C", "share_of_atoms": 0.439}, {"formula": "CH4", "space_group": "I-43m", "share_of_atoms": 0.255, "formation_energy_eV_per_atom": -0.258, "structure_is_from": "the Materials Project"}, {"formula": "H2O", "space_group": "R-3", "share_of_atoms": 0.184, "formation_energy_eV_per_atom": -1.067, "structure_is_from": "the Materials Project"}, {"formula": "NH4Br", "space_group": "P-43m", "share_of_atoms": 0.122, "formation_energy_eV_per_atom": -0.6, "structure_is_from": "the Materials Project"}], "energy_above_that_mixture_meV_per_atom": 223}, "measured": ["Measured at 97 K: a = 7.354 Å, b = 8.433 Å, c = 9.291 Å, α = 71.88°, β = 79.80° and γ = 69.63° (Li and Coldham, Journal of the American Chemical Society, 2014; COD 4121631). The relaxed volume is 4.2% smaller. In the measured cell, the relaxed fractional coordinates put every atom but H within 0.14 Å of its measured place, and every H within 0.30 Å. A measured place of H is often rough, above all where it was found with X-rays, which hardly see H and put it too near the atom that it is bonded to."], "notes_on_the_results": {"notes": ["DFT reaches this structure both by itself and after a learned potential has taken the relaxation's first steps. No distortion of lower symmetry was looked for, except any that an order of spins or orbitals brings, so the crystal may be unstable against one.", "The strongest bonds, judged by their lengths, form separate C₂₄H₂₀O₃NBr groups, and the shortest contact between those is H–H at 2.10 Å. Between atoms other than H it is O–Br at 3.20 Å.", "No moments survive from a start with parallel spins.", "The band gap is indirect, from the zone-boundary point k = (0, 0.5, 0) to Γ. The least direct gap lies at a point near k = (0.03, 0.28, 0.03). Here k is in the reciprocal axes of the conventional cell."]}, "run_times": {"relaxation_and_ground_state": ["The learned potential PET-MAD, first guess at the structure, which DFT may not use (49 atoms): 55 s on 4 vCPUs (AMD EPYC).", "r²SCAN+rVV10 single point, 2 runs (49 atoms, 3×3×3 k-mesh, spin-polarised): 17 to 20 s each on 16 vCPUs (AMD EPYC).", "r²SCAN+rVV10 relaxation, 4 runs (49 atoms): from 15 s (24 k-points, 2 steps) to 53 s (3×3×3 k-mesh, 13 steps) on 16 vCPUs (AMD EPYC), summing to 1.9 min.", "r²SCAN+rVV10 single point with band energies, 2 runs (49 atoms, 24 k-points): 22 s (bands at 45 k-points) and 37 s (bands at 93 k-points) on 16 vCPUs (AMD EPYC).", "Together these used 60 vCPU-minutes."]}}